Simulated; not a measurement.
{"formula": "Ba2Pd5Ge4", "space_group": "Fmmm", "property": "optical response and colour of a metal", "method": {"name": "r²SCAN", "program": "dft", "known_error": "In our tests on 21 metals, its reflectance near 633 nm missed the measured one by 4 percentage points in the median, but by 19 to 28 in copper, TiN and AuAl₂, and in an earlier test by 38 in VN."}, "notes": ["The spectrum is that of independent particles, without local fields or spin–orbit coupling. The free electrons' damping isn't calculated, but taken as 0.1 eV. The transitions between bands are smeared by 0.1 eV, and their lifetimes, which would smooth peaks and dips, are left out.", "A reflectance is a flat surface's at normal incidence, and the colour is that of its mirror reflection in daylight. They and ε are means over polarisations. The film is free-standing and has that mean ε, and the sunlight is AM1.5G. The sphere is far smaller than the wavelength, and a value for a range is a mean over photon energy.", "The lowest plasmon is taken as the first energy at which ε₁ rises through zero with an ε₂ under 2, or under 5 if that zero is sharp. The strongest peak of energy loss can lie far higher. Over 8 eV ε₁ often grazes zero, so the plasmon can be many eV wide, and another zero could have counted. Its energy hasn't been tested against measurement."], "structure": {"cell": {"a": 6.113, "b": 11.022, "c": 13.973}, "sites": [["Ba", "8i", 0, 0, 0.3599], ["Pd", "4a", 0, 0, 0], ["Pd", "8e", 0.25, 0.25, 0], ["Pd", "8f", 0.25, 0.25, 0.25], ["Ge", "16m", 0, 0.1615, 0.1265]], "relaxed_in": "r²SCAN", "starting_structure": "a calculated one from the Alexandria database"}, "values": {"unscreened_plasma_energy_of_free_electrons_eV": 3.84, "least_unscreened_plasma_energy_over_polarisations_eV": 3.3, "polarisation_of_plasmon_and_onset": "along c", "lowest_plasmon_eV": 11.19, "interband_onset_eV": null, "reflectance_percent": {"450 nm": 39, "550 nm": 45, "633 nm": 43, "650 nm": 44}, "permittivity_at_633_nm": {"ε1": -0.56, "ε2": 9.5}, "interband_ε2": {"0.5 eV": 54, "0.75 eV": 45, "1 eV": 32, "1.25 eV": 17, "1.5 eV": 12, "2 eV": 9.7, "3 eV": 6.8, "5 eV": 6.4}, "plasmonic_quality_−ε1/ε2_at_633_nm": 0.06, "colour_CIELAB": {"L*": 72, "a*": -3, "b*": 6, "C*": 6}, "sunlight_absorbed_by_an_opaque_piece_percent": 45, "daylight_through_a_10_nm_film_percent": 41, "width_of_hyperbolic_range_eV": 0.0, "absorption_of_a_small_sphere_in_water_um2_per_um3": {"400 to 700 nm": 25, "700 to 1350 nm": 8.6}, "mean_interband_ε2_from_800_to_2500_nm": 31}, "ground_state": {"method": "r²SCAN", "program": "dft", "energy_above_hull_meV_per_atom": 54, "magnetic_order": "none"}, "notes_on_the_results": {"notes": ["The free electrons' plasma energy is 3.84 eV (4.0 along a, 3.3 along b and 4.2 along c). The plasmon is given for light polarised along c, where the crystal conducts best. That polarisation's ε₁ first rises through zero at 4.05 eV, but with an ε₂ of 5.0 that is too damped to count as a plasmon. With such a loss a zero counts only if its width is under a fifth of its energy, and this one's width is 1.81 eV. The lowest zero that is sharp, or has little loss, is the plasmon at 11.19 eV.", "For light polarised along c, the ε₂ of the transitions between bands is already over 1 at 0.3 eV, the lowest energy that is looked at, so no onset is given. A clear window, in which it stays under 1 just above the plasmon, is looked for only where the plasmon lies under 5 eV.", "At 633 nm, by axis, ε is 2.0 + 7.9i along a, 0.61 + 10i along b and −4.2 + 11i along c. Depending on the polarisation, it reflects 34% along a, 41% along b and 53% along c, a contrast of 19 points.", "The absorption of a small sphere of it in water has no strong, clear peak between 0.5 and 5 eV, but rises to 53 μm² per μm³ by 5 eV. The sphere's plasmon needs ε₁ near −3.5 and a small ε₂.", "From 1.80 eV to 4.04 eV, ε₁ is negative for one polarisation and positive for another, and that is the widest of several such stretches. But to count as hyperbolic it has to be larger in size than ε₂ in both, and no such range is 0.05 eV wide. Within that stretch it comes nearest at 2.12 eV, where ε is 3.5 + 8.9i along a, −0.15 + 11i along b and −4.7 + 12i along c.", "The remaining notes are on the crystal's structure and ground state.", "The crystal lies 54 meV per atom above another structure of this formula, a measured one (COD 7029960) in space group Cmce."]}, "run_times": {"this_property": ["r²SCAN single point with independent-particle optics (11 atoms, 256 k-points, 128-point k-mesh for the optics, 188 bands, k·p interpolation between the k-points): 3.9 min on 4 vCPUs (Intel Xeon)."]}}